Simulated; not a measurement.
{"formula": "Sc2Zr3Rh2", "space_group": "C2/m", "property": "orbital make-up of the electronic states", "method": {"name": "r²SCAN, with Löwdin's projections of the states", "program": "our DFT code", "known_error": "In our tests on 61 crystals, our DFT code and VASP agreed within 0.05 eV on a centre and 1 point on a share nine times in ten, but another choice of orbitals often changes a share by 10 to 60% of itself, and typically moves a centre by 0.1 eV, or by 0.3 for an early metal's d and 0.7 for a metal's p."}, "notes": ["Our DFT code projects the states on free atoms' orbitals, made orthogonal by Löwdin's method, and our own script averages over energy, so counts and shares are approximate.", "A shell's centre is the mean energy of the middle 80% of its filled states, over all its element's atoms, and its marks are the means around their 10% and 90% points. Its count includes its share of the bonds, so a formally empty shell has one too.", "Energies are from the Fermi level, and states are counted down to −12 eV, or −17 for Sc 3d and Zr 4d. A shell may have gaps between its marks, so its centre is a mean and needn't be a level. Weight in a distant band can pull a mark far out, and the centre too.", "Densities of states are of both spins, and are converged to about 5%, except beside narrow peaks and in dips. Those at the Fermi level are averaged over about 0.1 eV, so beside a steep edge they take in its tail.", "The rest of the states lies in shells that aren't named, such as most elements' outer s, or in no orbital, as between the atoms. Most metals' empty p shells aren't projected on, so their neighbours' counts and shares take in part of that weight.", "The d shell of Sc is wide enough to take in part of the neighbours' states, so its weight in the filled states and at the Fermi level can be too high."], "values": {"filled_shells": {"Sc 3d": {"electrons_per_atom": 1.7, "centre_eV": -1.4, "lower_mark_eV": -3.5, "upper_mark_eV": -0.2}, "Zr 4d": {"electrons_per_atom": 3.1, "centre_eV": -1.94, "lower_mark_eV": -3.9, "upper_mark_eV": -0.3}, "Rh 4d": {"electrons_per_atom": 8.3, "centre_eV": -3.2, "lower_mark_eV": -4.0, "upper_mark_eV": -1.9}}, "states_at_the_fermi_level_per_eV_per_atom": 1.03, "mean_states_per_eV_per_atom_in_ranges_from_the_fermi_level": {"−1.5 to 0 eV": 0.84, "−0.3 to 0 eV": 1.0, "0 to 0.3 eV": 1.03, "0 to 1.5 eV": 1.13}, "shares_at_the_fermi_level_percent": {"Zr 4d": 46, "Sc 3d": 29, "Rh 4d": 10, "the rest": 15}, "states_at_the_fermi_level_per_eV_per_atom_of_its_element": {"Sc 3d": 1.06, "Zr 4d": 1.1, "Rh 4d": 0.37}}, "structure": {"cell": {"a": 11.371, "b": 3.437, "c": 8.228, "beta": 114.09}, "sites": [["Sc", "4i", 0.3488, 0, 0.1928], ["Zr", "2a", 0, 0, 0], ["Zr", "4i", 0.116, 0, 0.4463], ["Rh", "4i", 0.3364, 0, 0.7676]], "relaxed_in": "r²SCAN", "starting_structure": "a calculated one from the Alexandria database"}, "ground_state": {"method": "r²SCAN", "program": "our DFT code", "energy_above_hull_meV_per_atom": 99, "magnetic_order": "none"}, "notes_on_the_results": {"notes": ["Within 1.5 eV of the Fermi level the density of states, per eV and atom and averaged over about 0.1 eV, is highest (1.30) at +1.30 eV. Within 1.5 eV of the Fermi level it is lowest (0.59) at −1.35 eV."]}, "run_times": {"this_property": ["Our DFT code, r²SCAN single point with density of states (7 atoms, 11×11×11 k-mesh, 21×21×21 k-mesh for the density of states): 72 s on 16 vCPUs (AMD EPYC)."]}}